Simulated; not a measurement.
{"defect": "a vacancy of O", "place": "5.7 Å into the orthorhombic HfO₂ from interface 2, orthorhombic HfO₂(100) over amorphous SiO₂", "stack": "orthorhombic HfO₂(100) on amorphous SiO₂", "series": ["the O vacancy in a stack of orthorhombic HfO₂(100) on amorphous SiO₂, by its depth at interface 2, orthorhombic HfO₂(100) over amorphous SiO₂"], "model": "The clean cell has 261 atoms and is 11.3 × 11.3 Å in the plane. It repeats 13 Å of orthorhombic HfO₂ and 13 Å of amorphous SiO₂, with no vacuum. The periodic stack has 13 Å of orthorhombic HfO₂(100), at its own lattice, and 13 Å of amorphous SiO₂, with two abrupt interfaces and no hydrogen. The crystal's longest axis is normal to the interfaces, so it is polarised along them, and not across them. The glass was melted and quenched between the crystal's faces, with springs to keep the crystal whole, on the learned potential NEP89, and then annealed on the learned potential PET-MAD, while a restraint kept the layers from polarising along the normal. This one was chosen from 8 that r²SCAN relaxed, by their energies, gaps, built-in fields and odd coordinations. r²SCAN aged it by keeping whichever of 210 local disturbances lowered it, and relaxed its atoms and its period. It is one model of many possible local structures.", "method": "Plane-wave PAW DFT in our DFT code, with waves that fade out about a cutoff of 510 eV and end at 561, the one k-point (¼, ¼, ¼) and 0.01 eV of Gaussian smearing. The meta-GGA r²SCAN and the screened hybrid HSE06 each relaxed all the atoms, at a fixed lattice. The learned potential PET-MAD, which knows no charge, relaxed 34 starts near this site and proposed 2 forms. Rough neutral single points, and then the relaxed states' orbitals, suggested which charges could be stable with the Fermi level between about -0.2 and 6.3 eV on HSE06's scale below. No charge past ±4 was tried, nor past ±2 in a cell that differs from the clean one only by an O atom or an added H. r²SCAN relaxed the likeliest forms, and some that were built by rule, with the charge +2, +1, 0, −1 or −2. In each charge that it held, it also relaxed any new form among the lowest two that another learned potential found from those forms and 32 or more distortions. That search had two rounds, whose starts and forms are counted together, repeats included. The second had more and other distortions, and handed up to twice as many forms to r²SCAN. HSE06 relaxed the lowest of them and further starts, with the charge +2, +1, 0, −1 or −2. Each charge's lowest state was then solved again, in every functional, with a free spin and a search for lower electronic states. A charge counts only if it stays at the defect. Its periodic images are removed by this study's own solution of Komsa and Pasquarello's model, with a Gaussian charge and a fitted dipole between layers of calculated permittivity, lined up at the far atoms. As a check, HSE06 relaxed each state again in a cell of twice the area, without that search. A layer's band edges are calculated apart, in the same functional on a k-mesh, and lined up by the potential at its inner atoms. They are the bulk material's, and lack a thin layer's confinement, though a monolayer's are those of the lone sheet. A crystal's have r²SCAN's shift from spin–orbit coupling, which nothing else has, and a glass's lie in the tails of its bands. No energy has vibrations or temperature.", "known_errors": "Against 10 measured levels of dangling bonds at Si and SiC under SiO₂, HSE06 was 0.58 eV off on average (28% of the gap). That failed our check, as it did no better between like cases than predicting no change. On Si its +1/0 levels were on average 0.31 eV too low (28%), and its 0/−1 levels 0.13 eV too high (12%). On SiC those of a C adatom over a second-layer C, which may not be the measured centre, were 2.01 eV too high (62%). Against 46 measured levels of main-group defects in bulk crystals, placed in the middle of such stacks' channels, HSE06 gave a value for 43, and was 0.13 eV off on average (7% of the gap). That missed our marks, but beat predicting no change between like cases. Against 24 measured levels of transition metals placed likewise, HSE06 was 0.18 eV off on average (13% of the gap). That passed our check. Against 9 measured levels in insulators, which are less surely assigned, HSE06 gave a value for 7, and was 0.54 eV off on average (8% of the insulator's calculated gap), mostly too low. That missed our marks, but beat predicting no change between like cases. Against 36 measured valence offsets at insulators, HSE06 was 0.73 eV off on average (36% of their size), mostly too low. That missed our marks, but beat predicting no change between like cases. HSE06's isotropic hyperfine couplings were a median of 22% from 9 measured ones. That missed our marks, but beat predicting no change between like cases. This stack's HSE06 barrier for holes from orthorhombic HfO₂ into amorphous SiO₂, as a mean over its interfaces, is 0.52 eV (52%) under the median of 2 laboratories' measurements. A 4×4 k-mesh moved r²SCAN's formation energies of seven defects by up to 0.03 eV (about 1%) in a stack on Si that is 12 Å wide, and a Si vacancy's by 0.18 eV (about 5%) in one of 11 Å. The search for forms had one round unless the method says two, and it can miss a lower one, above all in a glass. After one round, a harder search put some charge over 0.1 eV lower in r²SCAN in 18 of 70 random defects, by 0.55 eV on average (19% of those formation energies) and up to 1.3. After two, a third round did so in 8 of 50 others, by 0.47 eV on average (23% of those formation energies) and up to 1.0. A state with fewer than two unpaired electrons had our DFT code's light search for lower electronic states, and its standard one lowered none of 180 such states. In 139 defects, VASP's r²SCAN levels on the same structures differed by 0.02 eV on average (0.8% of the first layer's HSE06 gap).", "notes": ["In r²SCAN charge +2 lies 1.38 eV lower, by its relaxation alone, once the defect has moved to a site nearby, which isn't counted here."], "conventions": "Edges, levels and orbitals count from each functional's own valence edge of orthorhombic HfO₂, where that layer comes nearest to the defect. A formation energy has the Fermi level there, and exchanges atoms with O₂ molecules. Atoms keep their numbers in the clean stack. The near atoms' places count from the defect's centre, with z across the layers. Each is at its periodic image nearest that, so a bond may cross the cell's edge. An IAO charge is an atom's charge in our DFT code's intrinsic atomic orbitals. A distortion includes any shift of whole layers against each other, which so small a cell can exaggerate.", "the_site_in_the_clean_stack_in_HSE06": {"atoms": [{"atom": "O52", "bonds_angstrom": ["Hf 2.042", "Hf 2.115", "Hf 2.144"], "bond_angles_degrees": [105.5, 124.4, 130.1], "iao_charge": -0.78}], "distances_between_its_neighbours_angstrom": [3.39, 3.7, 3.77]}, "band_edges_eV": {"HSE06": {"orthorhombic HfO₂": {"valence": 0.0, "conduction": 6.03}, "amorphous SiO₂": {"valence": -0.4, "conduction": 7.08}}, "HISS": {"orthorhombic HfO₂": {"valence": 0.0, "conduction": 6.91}, "amorphous SiO₂": {"valence": -0.42, "conduction": 8.12}}, "TASK": {"orthorhombic HfO₂": {"valence": 0.0, "conduction": 5.81}, "amorphous SiO₂": {"valence": -0.37, "conduction": 8.12}}, "r²SCAN": {"orthorhombic HfO₂": {"valence": 0.0, "conduction": 4.89}, "amorphous SiO₂": {"valence": -0.32, "conduction": 6.05}}, "G₀W₀ from HSE06, in the bulk crystal, on HSE06's scale, with no like correction to the defect's levels": {"known_error": "G₀W₀'s edges aren't shown to be better than the hybrids'. It has no vertex terms or vibrations, its gap of Si is 1.41 eV, or 26% over the 1.12 measured at room temperature, and a start from r²SCAN made seven crystals' gaps 6 to 15% narrower.", "orthorhombic HfO₂": {"valence": -0.82, "conduction": 6.08}}}, "lowest held charges as the Fermi level rises through the gap of orthorhombic HfO₂": {"HSE06": ["+2", "+1", "0", "−2"], "HISS": ["+2", "+1", "0", "−2"], "TASK": ["+2", "+1", "0", "−2"], "r²SCAN": ["+2", "+1", "0", "−2"]}, "charge_transition_levels": [{"charges": "+2/+1", "eV": {"HSE06": 3.68, "HISS": 4.29, "TASK": 3.26, "r²SCAN": 2.87}, "against orthorhombic HfO₂": {"in the gap": ["HSE06", "HISS", "TASK", "r²SCAN"]}, "in_HSE06": {"both_charges_can_be_the_lowest": true, "mass_weighted_distortion_angstrom_root_u": 4.4, "from the edges of orthorhombic HfO₂, eV": {"over_valence": 3.68, "under_conduction": 2.35}, "from the edges of amorphous SiO₂, eV": {"over_valence": 4.08, "under_conduction": 3.39}, "at the fixed atoms of charge +2": {"vertical_level_eV": 4.94, "relaxation_energy_eV": 1.26}, "at the fixed atoms of charge +1": {"vertical_level_eV": 2.42, "relaxation_energy_eV": 1.26}, "eV in a cell of twice the area": 3.65}}, {"charges": "+1/0", "eV": {"HSE06": 4.08, "HISS": 4.76, "TASK": 3.7, "r²SCAN": 3.33}, "against orthorhombic HfO₂": {"in the gap": ["HSE06", "HISS", "TASK", "r²SCAN"]}, "in_HSE06": {"both_charges_can_be_the_lowest": true, "mass_weighted_distortion_angstrom_root_u": 3.9, "from the edges of orthorhombic HfO₂, eV": {"over_valence": 4.08, "under_conduction": 1.95}, "from the edges of amorphous SiO₂, eV": {"over_valence": 4.48, "under_conduction": 2.99}, "at the fixed atoms of charge +1": {"vertical_level_eV": 5.1, "relaxation_energy_eV": 1.02}, "at the fixed atoms of charge 0": {"vertical_level_eV": 2.99, "relaxation_energy_eV": 1.09}, "eV in a cell of twice the area": 4.07}}, {"charges": "0/−1", "eV": {"HSE06": 5.35, "HISS": 6.14, "TASK": 4.95, "r²SCAN": 4.47}, "against orthorhombic HfO₂": {"in the gap": ["HSE06", "HISS", "TASK", "r²SCAN"]}, "in_HSE06": {"both_charges_can_be_the_lowest": false, "mass_weighted_distortion_angstrom_root_u": 3.3, "from the edges of orthorhombic HfO₂, eV": {"over_valence": 5.35, "under_conduction": 0.68}, "from the edges of amorphous SiO₂, eV": {"over_valence": 5.75, "under_conduction": 1.73}, "at the fixed atoms of charge 0": {"vertical_level_eV": 6.16, "relaxation_energy_eV": 0.81}, "at the fixed atoms of charge −1": {"vertical_level_eV": 4.42, "relaxation_energy_eV": 0.93}, "eV in a cell of twice the area": 5.34}}, {"charges": "0/−2", "eV": {"HSE06": 5.32, "HISS": 6.11, "TASK": 4.89, "r²SCAN": 4.47}, "against orthorhombic HfO₂": {"in the gap": ["HSE06", "HISS", "TASK", "r²SCAN"]}, "in_HSE06": {"both_charges_can_be_the_lowest": true, "mass_weighted_distortion_angstrom_root_u": 6.9, "from the edges of orthorhombic HfO₂, eV": {"over_valence": 5.32, "under_conduction": 0.71}, "from the edges of amorphous SiO₂, eV": {"over_valence": 5.71, "under_conduction": 1.76}, "eV in a cell of twice the area": 5.3}}, {"charges": "−1/−2", "eV": {"HSE06": 5.29, "HISS": 6.08, "TASK": 4.83, "r²SCAN": 4.47}, "against orthorhombic HfO₂": {"in the gap": ["HSE06", "HISS", "TASK", "r²SCAN"]}, "in_HSE06": {"both_charges_can_be_the_lowest": false, "mass_weighted_distortion_angstrom_root_u": 3.9, "from the edges of orthorhombic HfO₂, eV": {"over_valence": 5.29, "under_conduction": 0.74}, "from the edges of amorphous SiO₂, eV": {"over_valence": 5.68, "under_conduction": 1.79}, "at the fixed atoms of charge −1": {"vertical_level_eV": 6.08, "relaxation_energy_eV": 0.8}, "at the fixed atoms of charge −2": {"vertical_level_eV": 4.39, "relaxation_energy_eV": 0.9}, "eV in a cell of twice the area": 5.27}}], "U = E(q+1) + E(q−1) − 2E(q), in eV, by q": {"+1": {"HSE06": 0.4, "HISS": 0.47, "TASK": 0.44, "r²SCAN": 0.46}, "0": {"HSE06": 1.27, "HISS": 1.38, "TASK": 1.25, "r²SCAN": 1.14}, "−1": {"HSE06": -0.06, "HISS": -0.06, "TASK": -0.13, "r²SCAN": 0.0}}, "charge_states": [{"charge": "+2", "formation_energy_eV": {"HSE06": -1.14, "HISS": -2.0, "r²SCAN": 0.73}, "in_HSE06": {"net_spin_moment_mu_B": 0, "atoms": [{"atom": "Hf28", "bonds_angstrom": {"O80": 2.021, "O64": 2.058, "O66": 2.085, "O90": 2.098, "O56": 2.1, "O74": 2.179}, "iao_charge": 1.53, "iao_charge_in_the_clean_stack": 1.55}, {"atom": "Hf19", "bonds_angstrom": {"O114": 2.026, "O109": 2.031, "O93": 2.046, "O76": 2.096, "O87": 2.099, "O68": 2.185}, "iao_charge": 1.52, "iao_charge_in_the_clean_stack": 1.54}, {"atom": "Hf23", "bonds_angstrom": {"O57": 2.016, "O62": 2.041, "O70": 2.086, "O73": 2.103, "O76": 2.143, "O86": 2.16}, "iao_charge": 1.54, "iao_charge_in_the_clean_stack": 1.56}], "distances_across_the_defect_angstrom": {"Hf19–Hf23": 3.83, "Hf28–Hf23": 4.13, "Hf28–Hf19": 4.25}, "largest_move_of_a_host_atom_angstrom": {"within 5 Å": 0.41, "beyond": 0.13}, "localised_orbitals": [{"eV": 4.77, "spin": "both", "filling": 0.0, "share_on_the_near_atoms": 0.83, "largest_shares": {"Hf28": 0.2, "Hf23": 0.13, "O76": 0.09, "Hf19": 0.07}}], "included_correction_for_periodic_images_eV": 0.04, "near_atoms_angstrom": {"O76": [-1.56, 1.33, -0.6], "Hf28": [1.35, -1.57, 1.07], "Hf23": [-0.07, 2.28, 0.62], "Hf19": [-1.36, -0.27, -1.94], "O90": [0.57, -0.24, 2.49], "O93": [0.6, -0.26, -2.52], "O74": [2.5, -0.67, -0.55], "O87": [-1.02, -2.19, -1.16], "O86": [1.13, 2.23, -1.17], "O70": [-1.47, 1.44, 1.92], "O56": [-0.5, -2.48, 1.48], "O57": [1.77, 1.96, 1.38], "O68": [-3.0, -0.71, -0.57], "Hf12": [2.36, 0.86, -2.05], "Hf24": [-2.34, -2.43, 0.54], "O64": [1.56, -3.03, -0.36], "Hf30": [-3.24, 0.85, 0.91], "O66": [3.04, -0.85, 2.07], "O114": [-1.54, 1.32, -3.19], "O62": [-0.77, 3.84, -0.49], "O80": [1.89, -3.1, 2.29], "O73": [-0.36, 3.75, 2.1], "O109": [-2.7, -0.9, -3.33]}}, "change of HSE06's formation energy in a cell of twice the area, eV": 0.04}, {"charge": "+1", "formation_energy_eV": {"HSE06": 2.55, "HISS": 2.29, "r²SCAN": 3.6}, "in_HSE06": {"net_spin_moment_mu_B": 1, "atoms": [{"atom": "Hf28", "bonds_angstrom": {"O64": 2.08, "O66": 2.109, "O90": 2.117, "O56": 2.117, "O80": 2.129, "O74": 2.198}, "iao_charge": 1.41, "iao_charge_in_the_clean_stack": 1.55}, {"atom": "Hf19", "bonds_angstrom": {"O114": 2.038, "O93": 2.062, "O109": 2.092, "O87": 2.122, "O76": 2.122, "O68": 2.183}, "iao_charge": 1.43, "iao_charge_in_the_clean_stack": 1.54}, {"atom": "Hf23", "bonds_angstrom": {"O57": 2.023, "O62": 2.072, "O70": 2.091, "O86": 2.161, "O73": 2.169, "O76": 2.173}, "iao_charge": 1.43, "iao_charge_in_the_clean_stack": 1.56}], "distances_across_the_defect_angstrom": {"Hf19–Hf23": 3.62, "Hf28–Hf23": 3.9, "Hf28–Hf19": 3.99}, "largest_move_of_a_host_atom_angstrom": {"within 5 Å": 0.19, "beyond": 0.08}, "hirshfeld_spins": {"Hf28": 0.28, "Hf23": 0.2, "Hf19": 0.18}, "hyperfine_couplings_MHz": [{"atom": "Hf28", "isotope": "Hf-177", "isotropic": 178.0, "principal_values": [164.5, 166.8, 202.7]}, {"atom": "Hf23", "isotope": "Hf-177", "isotropic": 76.9, "principal_values": [69.4, 70.4, 90.9]}, {"atom": "Hf19", "isotope": "Hf-177", "isotropic": 46.4, "principal_values": [38.3, 39.9, 61.1]}, {"atom": "O76", "isotope": "O-17", "isotropic": -13.6, "principal_values": [-22.3, -9.3, -9.3]}], "localised_orbitals": [{"eV": 2.83, "spin": "up", "filling": 1.0, "share_on_the_near_atoms": 0.89, "largest_shares": {"Hf28": 0.23, "Hf23": 0.15, "Hf19": 0.14, "O76": 0.07}}, {"eV": 4.88, "spin": "down", "filling": 0.0, "share_on_the_near_atoms": 0.85, "largest_shares": {"Hf28": 0.2, "Hf23": 0.15, "Hf19": 0.14, "O76": 0.06}}, {"eV": 5.78, "spin": "up", "filling": 0.0, "share_on_the_near_atoms": 0.64, "largest_shares": {"Hf28": 0.14, "Hf19": 0.09, "Hf23": 0.09, "Hf24": 0.07}}], "included_correction_for_periodic_images_eV": 0.01, "near_atoms_angstrom": {"Hf28": [1.26, -1.45, 0.99], "Hf19": [-1.29, -0.23, -1.83], "Hf23": [-0.09, 2.18, 0.58], "O76": [-1.74, 1.47, -0.63], "O93": [0.62, -0.27, -2.58], "O90": [0.58, -0.28, 2.61], "O74": [2.56, -0.68, -0.61], "O86": [1.13, 2.23, -1.21], "O87": [-1.12, -2.26, -1.23], "O70": [-1.48, 1.41, 1.93], "O56": [-0.52, -2.49, 1.47], "O57": [1.76, 1.94, 1.38], "O68": [-2.98, -0.71, -0.53], "Hf12": [2.37, 0.85, -2.05], "O64": [1.53, -2.98, -0.39], "Hf24": [-2.34, -2.44, 0.54], "Hf30": [-3.27, 0.86, 0.92], "O66": [2.99, -0.84, 2.02], "O114": [-1.5, 1.3, -3.15], "O62": [-0.74, 3.83, -0.49], "O80": [1.86, -3.08, 2.23], "O73": [-0.36, 3.71, 2.1], "O109": [-2.65, -0.89, -3.28]}}, "change of HSE06's formation energy in a cell of twice the area, eV": 0.01}, {"charge": "0", "formation_energy_eV": {"HSE06": 6.63, "HISS": 7.05, "r²SCAN": 6.94}, "in_HSE06": {"net_spin_moment_mu_B": 0, "atoms": [{"atom": "Hf28", "bonds_angstrom": {"O64": 2.1, "O56": 2.119, "O90": 2.127, "O66": 2.147, "O74": 2.218, "O80": 2.268}, "iao_charge": 1.32, "iao_charge_in_the_clean_stack": 1.55}, {"atom": "Hf19", "bonds_angstrom": {"O114": 2.043, "O93": 2.084, "O87": 2.127, "O76": 2.14, "O68": 2.184, "O109": 2.237}, "iao_charge": 1.33, "iao_charge_in_the_clean_stack": 1.54}, {"atom": "Hf23", "bonds_angstrom": {"O57": 2.025, "O70": 2.111, "O62": 2.117, "O86": 2.166, "O76": 2.175, "O73": 2.293}, "iao_charge": 1.32, "iao_charge_in_the_clean_stack": 1.56}], "distances_across_the_defect_angstrom": {"Hf19–Hf23": 3.4, "Hf28–Hf23": 3.67, "Hf28–Hf19": 3.73}, "largest_move_of_a_host_atom_angstrom": {"within 5 Å": 0.08, "beyond": 0.04}, "localised_orbitals": [{"eV": 3.32, "spin": "both", "filling": 1.0, "share_on_the_near_atoms": 0.89, "largest_shares": {"Hf28": 0.23, "Hf19": 0.18, "Hf23": 0.18, "O76": 0.05}}, {"eV": 5.89, "spin": "both", "filling": 0.0, "share_on_the_near_atoms": 0.66, "largest_shares": {"Hf19": 0.12, "Hf28": 0.11, "Hf24": 0.09, "Hf23": 0.05}}], "included_correction_for_periodic_images_eV": 0.0, "near_atoms_angstrom": {"Hf28": [1.18, -1.36, 0.91], "Hf19": [-1.21, -0.2, -1.71], "Hf23": [-0.08, 2.07, 0.55], "O76": [-1.84, 1.52, -0.61], "O90": [0.58, -0.28, 2.65], "O93": [0.65, -0.29, -2.63], "O74": [2.61, -0.69, -0.64], "O86": [1.15, 2.26, -1.23], "O70": [-1.49, 1.4, 1.96], "O87": [-1.16, -2.28, -1.27], "O56": [-0.52, -2.5, 1.45], "O57": [1.76, 1.95, 1.38], "O68": [-2.98, -0.7, -0.53], "Hf12": [2.36, 0.84, -2.05], "O64": [1.51, -2.95, -0.42], "Hf24": [-2.33, -2.43, 0.54], "Hf30": [-3.27, 0.86, 0.93], "O114": [-1.42, 1.31, -3.06], "O66": [2.96, -0.82, 1.98], "O62": [-0.72, 3.81, -0.48], "O80": [1.86, -3.08, 2.22], "O73": [-0.38, 3.71, 2.12], "O109": [-2.64, -0.86, -3.3]}}, "change of HSE06's formation energy in a cell of twice the area, eV": 0.0}, {"charge": "−1", "formation_energy_eV": {"HSE06": 11.98, "HISS": 13.18, "r²SCAN": 11.41}, "in_HSE06": {"net_spin_moment_mu_B": 1, "atoms": [{"atom": "Hf28", "bonds_angstrom": {"O90": 2.109, "O64": 2.121, "O56": 2.121, "O66": 2.229, "O74": 2.275, "O80": 2.375, "Hf19": 3.519}, "iao_charge": 1.24, "iao_charge_in_the_clean_stack": 1.55}, {"atom": "Hf19", "bonds_angstrom": {"O114": 2.066, "O93": 2.106, "O87": 2.116, "O76": 2.151, "O68": 2.194, "O109": 2.379, "Hf28": 3.519}, "iao_charge": 1.21, "iao_charge_in_the_clean_stack": 1.54}, {"atom": "Hf23", "bonds_angstrom": {"O57": 2.023, "O62": 2.112, "O70": 2.136, "O76": 2.161, "O86": 2.167, "O73": 2.322}, "iao_charge": 1.32, "iao_charge_in_the_clean_stack": 1.56}], "distances_across_the_defect_angstrom": {"Hf19–Hf23": 3.33, "Hf28–Hf19": 3.52, "Hf28–Hf23": 3.59}, "largest_move_of_a_host_atom_angstrom": {"within 5 Å": 0.15, "beyond": 0.05}, "hirshfeld_spins": {"Hf24": 0.19, "Hf19": 0.18, "Hf28": 0.17, "Hf23": 0.08}, "hyperfine_couplings_MHz": [{"atom": "Hf23", "isotope": "Hf-177", "isotropic": 57.4, "principal_values": [54.8, 55.8, 61.5]}, {"atom": "Hf28", "isotope": "Hf-177", "isotropic": -49.5, "principal_values": [-56.1, -49.2, -43.2]}, {"atom": "Hf19", "isotope": "Hf-177", "isotropic": -36.0, "principal_values": [-44.1, -37.1, -26.9]}, {"atom": "Hf24", "isotope": "Hf-177", "isotropic": -7.4, "principal_values": [-14.5, -12.7, 5.0]}], "localised_orbitals": [{"eV": 2.97, "spin": "up", "filling": 1.0, "share_on_the_near_atoms": 0.89, "largest_shares": {"Hf28": 0.23, "Hf19": 0.2, "Hf23": 0.16, "O76": 0.04}}, {"eV": 3.29, "spin": "down", "filling": 1.0, "share_on_the_near_atoms": 0.89, "largest_shares": {"Hf28": 0.25, "Hf19": 0.21, "Hf23": 0.17, "O76": 0.04}}, {"eV": 4.73, "spin": "up", "filling": 1.0, "share_on_the_near_atoms": 0.83, "largest_shares": {"Hf28": 0.15, "Hf19": 0.15, "Hf24": 0.13, "Hf23": 0.07}}, {"eV": 5.85, "spin": "down", "filling": 0.0, "share_on_the_near_atoms": 0.74, "largest_shares": {"Hf28": 0.14, "Hf19": 0.14, "Hf24": 0.11, "Hf23": 0.05}}, {"eV": 6.17, "spin": "up", "filling": 0.0, "share_on_the_near_atoms": 0.58, "largest_shares": {"Hf28": 0.22, "Hf19": 0.1, "Hf39": 0.04}}], "included_correction_for_periodic_images_eV": 0.01, "near_atoms_angstrom": {"Hf28": [1.07, -1.32, 0.87], "Hf19": [-1.18, -0.22, -1.61], "Hf23": [-0.06, 2.08, 0.54], "O76": [-1.84, 1.54, -0.56], "O90": [0.56, -0.29, 2.64], "O93": [0.66, -0.35, -2.63], "O74": [2.65, -0.72, -0.66], "O70": [-1.48, 1.41, 1.99], "O86": [1.19, 2.32, -1.22], "O87": [-1.21, -2.31, -1.33], "O57": [1.77, 2.01, 1.41], "O56": [-0.51, -2.6, 1.45], "Hf12": [2.32, 0.83, -2.01], "O68": [-3.06, -0.67, -0.59], "O64": [1.49, -2.93, -0.44], "Hf24": [-2.3, -2.38, 0.51], "Hf30": [-3.24, 0.85, 0.92], "O114": [-1.37, 1.31, -2.98], "O66": [2.94, -0.8, 1.98], "O62": [-0.71, 3.82, -0.47], "O80": [1.87, -3.1, 2.22], "O73": [-0.38, 3.72, 2.14], "O109": [-2.65, -0.83, -3.37]}}, "change of HSE06's formation energy in a cell of twice the area, eV": -0.01}, {"charge": "−2", "formation_energy_eV": {"HSE06": 17.27, "HISS": 19.26, "r²SCAN": 15.88}, "in_HSE06": {"net_spin_moment_mu_B": 0, "atoms": [{"atom": "Hf28", "bonds_angstrom": {"O90": 2.105, "O56": 2.12, "O64": 2.136, "O74": 2.304, "O66": 2.405, "O80": 2.476, "Hf19": 3.319}, "iao_charge": 1.14, "iao_charge_in_the_clean_stack": 1.55}, {"atom": "Hf19", "bonds_angstrom": {"O114": 2.091, "O93": 2.102, "O87": 2.127, "O76": 2.171, "O68": 2.195, "O109": 2.474, "Hf28": 3.319}, "iao_charge": 1.11, "iao_charge_in_the_clean_stack": 1.54}, {"atom": "Hf23", "bonds_angstrom": {"O57": 2.028, "O62": 2.112, "O76": 2.145, "O86": 2.156, "O70": 2.169, "O73": 2.395}, "iao_charge": 1.3, "iao_charge_in_the_clean_stack": 1.56}], "distances_across_the_defect_angstrom": {"Hf19–Hf23": 3.26, "Hf28–Hf19": 3.32, "Hf28–Hf23": 3.5}, "largest_move_of_a_host_atom_angstrom": {"within 5 Å": 0.28, "beyond": 0.1}, "localised_orbitals": [{"eV": 2.96, "spin": "both", "filling": 1.0, "share_on_the_near_atoms": 0.89, "largest_shares": {"Hf28": 0.24, "Hf19": 0.21, "Hf23": 0.17, "O76": 0.04}}, {"eV": 4.67, "spin": "both", "filling": 1.0, "share_on_the_near_atoms": 0.86, "largest_shares": {"Hf28": 0.18, "Hf19": 0.16, "Hf24": 0.12, "Hf23": 0.06}}, {"eV": 6.25, "spin": "both", "filling": 0.0, "share_on_the_near_atoms": 0.7, "largest_shares": {"Hf28": 0.27, "Hf19": 0.14, "Hf23": 0.06}}], "included_correction_for_periodic_images_eV": 0.05, "near_atoms_angstrom": {"Hf28": [0.96, -1.29, 0.8], "Hf19": [-1.15, -0.24, -1.54], "Hf23": [-0.04, 2.06, 0.5], "O76": [-1.85, 1.55, -0.54], "O90": [0.56, -0.28, 2.61], "O93": [0.65, -0.48, -2.6], "O74": [2.67, -0.75, -0.64], "O70": [-1.46, 1.42, 2.0], "O86": [1.27, 2.42, -1.18], "O87": [-1.27, -2.36, -1.37], "Hf12": [2.2, 0.79, -1.92], "O57": [1.76, 2.03, 1.43], "O56": [-0.51, -2.67, 1.45], "O68": [-3.09, -0.66, -0.61], "O64": [1.46, -2.92, -0.48], "Hf24": [-2.28, -2.35, 0.5], "Hf30": [-3.22, 0.84, 0.92], "O114": [-1.31, 1.31, -2.93], "O66": [2.97, -0.78, 2.02], "O62": [-0.71, 3.82, -0.47], "O80": [1.88, -3.1, 2.21], "O73": [-0.39, 3.74, 2.16], "O109": [-2.66, -0.82, -3.41]}}, "change of HSE06's formation energy in a cell of twice the area, eV": -0.03}], "to_add_to_HSE06's_formation_energies_eV": {"with O from orthorhombic HfO₂ that is in equilibrium with the element Hf": -5.42}, "agreement_of_the_functionals": {"formation_energies_of_one_sign": "4 of 5"}, "run_times": ["r²SCAN relaxation in our DFT code, 9 runs (260 to 261 atoms): 95 to 1,017 s each on 16 vCPUs (AMD EPYC, AMD EPYC 9R45, Intel Xeon, Intel Xeon 6975P-C).", "search of the defect's forms with the learned potential PET-MAD, 2 runs (260 atoms): 188 to 210 s each on 16 vCPUs (AMD EPYC, Intel Xeon).", "r²SCAN single point with a search for lower states in our DFT code, 6 runs (260 to 261 atoms): 261 to 1,699 s each on 16 vCPUs (AMD EPYC, AMD EPYC 9755, Intel Xeon).", "r²SCAN rough single points on the proposed forms in our DFT code, 2 runs (260 atoms): 57 to 93 s each on 16 vCPUs (AMD EPYC 9755, Intel Xeon).", "relaxations with a learned potential, and not DFT, 10 runs (260 atoms): 7 to 13 s each on one shared H100.", "HSE06 relaxation in our DFT code, 6 runs (260 to 261 atoms): 418 to 1,181 s each on 32 vCPUs (AMD EPYC, AMD EPYC 9755).", "HSE06 single point with a search for lower states in our DFT code (261 atoms): 63 s on one H200.", "HSE06 single point with a search for lower states in our DFT code, 13 runs (260 atoms): 1,285 to 3,128 s each on 32 vCPUs (AMD EPYC, Intel Xeon).", "HISS single point with a search for lower states in our DFT code, 5 runs (260 atoms): 1,440 to 3,249 s each on 32 vCPUs (AMD EPYC, Intel Xeon).", "HISS single point with a search for lower states in our DFT code (261 atoms): 75 s on one H200.", "TASK single point with a search for lower states in our DFT code, 6 runs (260 to 261 atoms): 414 to 1,044 s each on 16 vCPUs (AMD EPYC, Intel Xeon, Intel Xeon 6975P-C).", "HSE06 relaxation in our DFT code (522 atoms): 42 s on one H200.", "HSE06 relaxation in our DFT code, 5 runs (521 atoms): 61 to 146 s each on one H100."]}